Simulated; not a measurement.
{"formula": "Ce3CmV4O16", "space_group": "C222", "property": "band gap", "method": {"name": "HSE06, without phonons or spin–orbit coupling", "program": "dft", "known_error": "We have no test on such magnets, and in our tests on four magnetic dioxides of actinides HSE06 missed the measured gap by 0.3 eV on average."}, "notes": ["Whether the gap is direct is left open, since the calculated cell is nearly 2 copies of a smaller one, whose bands it folds together.", "Spin–orbit coupling, which is left out, splits a partly filled f shell, and may change this gap markedly.", "The remaining notes are on the crystal's structure and ground state.", "Nearly all the compounds of Cm from which the hull is built are copies of like elements' compounds, so a missing competing phase is likelier than usual.", "r²SCAN+U can choose the wrong magnetic order, or give one to a crystal that really has none."], "caution": "The crystal's structure or ground state is in some doubt; see the notes after the results.", "structure": {"cell": {"a": 6.487, "b": 10.419, "c": 10.426}, "sites": [["Ce", "2a", 0, 0, 0], ["Ce", "4k", 0.25, 0.25, 0.2513], ["Cm", "2c", 0.5, 0, 0.5], ["V", "2b", 0, 0.5, 0], ["V", "2d", 0, 0, 0.5], ["V", "4k", 0.25, 0.25, 0.7469], ["O", "8l", 0.0829, 0.3407, 0.6575], ["O", "8l", 0.0817, 0.161, 0.837], ["O", "8l", 0.1685, 0.4106, 0.0892], ["O", "8l", 0.1694, 0.089, 0.4109]], "relaxed_in": "r²SCAN+U (U = 1 eV on Ce and 1 eV on V)", "starting_structure": "a guess, made by putting other elements into another crystal's structure, with its cell estimated from like compounds, by learned potentials and a fit to DFT's volumes"}, "values": {"band_gap_eV": 1.95, "gap_type": null, "least_direct_gap_eV": null, "band_gap_with_spin_orbit_eV": null, "sizes_of_the_largest_moments_within_atomic_spheres_μB": {"Cm": 6.49, "Ce": 0.94}}, "ground_state": {"method": "r²SCAN+U", "program": "dft", "energy_above_hull_meV_per_atom": 1, "band_gap_eV": 0.35, "band_gap_with_spin_orbit_eV": 0.31, "magnetic_order": "ferromagnetic", "kind_of_order_is_decided_in_this_method": false}, "notes_on_the_results": {"notes": ["HSE06 with spin–orbit coupling isn't set up here for magnets. The change that the coupling makes in r²SCAN+U would leave a gap of 1.91 eV, but what it does to this partly filled shell there needn't hold in HSE06.", "The remaining notes are on the crystal's structure and ground state.", "The magnetic order is undecided, since the lowest states are too close to rank with confidence.", "The gap depends on the order: in r²SCAN+U and on the same k-points, another state, with opposed spins and no net moment, has a gap that is 0.08 eV wider."]}, "run_times": {"this_property": ["HSE06 single point with band energies (24 atoms, 24 k-points, bands at 3 k-points, spin-polarised): 20 min on 16 vCPUs (Intel Xeon)."]}}